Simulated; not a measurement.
{"formula": "GdBiCu2O2Se2", "space_group": "P4mm", "property": "refractive index and optical absorption", "method": {"name": "r²SCAN by independent particles, moved to HSE06's gap, without excitons, local fields, phonons or spin–orbit coupling", "program": "dft", "known_error": "We have no test on magnets, and in our tests on 54 other crystals with direct gaps over 1.2 eV, it missed the refractive index measured below the gap by 3% on average."}, "notes": ["Spin–orbit coupling, which is left out, may change the gap and this spectrum.", "The onsets share the error of HSE06's gap. In our tests on 56 compounds of Tl, Pb or Bi, HSE06 without spin–orbit coupling missed the measured gap by 0.5 eV on average, and was usually too wide.", "The remaining notes are on the crystal's structure and ground state.", "r²SCAN binds monovalent Cu in oxides too weakly against divalent Cu and the metal, by about 0.1 eV for each Cu atom in our test against measurement. So it makes Cu₂O unstable against CuO and Cu, though the real one is stable.", "The ground state's two gaps alone don't show whether spin–orbit coupling has inverted the bands.", "With spin–orbit coupling a gap in r²SCAN is usually too narrow, unless the bands are inverted, so it needn't be nearer the real one than the gap without.", "r²SCAN can choose the wrong magnetic order, or give one to a crystal that really has none."], "caution": "Some of these results are doubtful; see the notes after them.", "structure": {"cell": {"a": 3.911, "c": 8.881}, "sites": [["Gd", "1a", 0, 0, 0], ["Bi", "1b", 0.5, 0.5, 0.2722], ["Cu", "2c", 0.5, 0, 0.6472], ["O", "2c", 0.5, 0, 0.1363], ["Se", "1a", 0, 0, 0.4755], ["Se", "1b", 0.5, 0.5, 0.8259]], "relaxed_in": "r²SCAN", "starting_structure": "a calculated one from the Open Quantum Materials Database"}, "values": {"refractive_index_at_long_wavelengths": 2.98, "electronic_permittivity": 8.89, "refractive_index_at_589_nm": 3.32, "refractive_index_at_589_nm_by_polarisation": {"across c": 3.3, "along c": 3.36}, "birefringence_at_long_wavelengths": 0.097, "birefringence_at_589_nm": 0.064, "abbe_number": null, "onset_of_direct_absorption_at_1_per_μm_eV": 1.37, "onset_above_band_gap_eV": 0.03, "onset_of_direct_absorption_at_10_per_μm_eV": 2.57, "direct_absorption_at_589_nm_per_μm": 3.7, "efficiency_of_an_ideal_solar_cell_0.5_μm_thick_by_direct_absorption_percent": 31.7}, "ground_state": {"method": "r²SCAN", "program": "dft", "energy_above_hull_meV_per_atom": 21, "magnetic_order": "antiferromagnetic"}, "notes_on_the_results": {"notes": ["Every transition is moved up by 0.59 eV, which makes the least direct gap 1.35 eV, as in HSE06. That is also its band gap.", "The transition across r²SCAN's least direct gap is allowed: its Kane energy 2|p|²/m is 1.60 eV, as a mean over polarisations (2.4 across c and 0.00 along c). That is summed over the 2 transitions within about 0.03 eV of the lowest.", "Some polarisation reaches 1 per μm at 1.36 eV, and at 1.87 eV all of them do, a spread of 0.52 eV. By axis, it is first reached at 1.36 eV across c and 1.87 eV along c.", "Up to 8 eV, the mean ε₂, smoothed by 0.1 eV, has peaks of 8.7 at 3.3 eV, 9.3 at 4.6 eV and 12 at 6.6 eV.", "Light of 589 nm lies above the direct gap, so the index there is the real part of a complex one, which we haven't tested and which can change fast with the wavelength. The mean index rises by 0.3833 from 656 to 486 nm, for an Abbe number of 6.1, which doesn't count, since the crystal absorbs at or near those wavelengths.", "Sunlight (AM1.5G) offers 34.8 mA/cm² above the band gap of 1.35 eV, of which a film 500 nm thick on a mirror, with no reflection at its front, absorbs 32.8. With only the radiative loss of a perfect absorber with that gap, a film's efficiency would be 31.7%.", "In a magnet one shift for all transitions is crude, and those within an ion's own shell, which colour many such crystals, are missing. With Bi, spin–orbit coupling could lower the edge by anything from almost nothing to about 1.2 eV, and no value from this spectrum is corrected for that. If p, d or f levels of Bi form a band edge, spin–orbit coupling mixes them, which can shrink the spread between polarisations. r²SCAN misplaces the f levels of Gd, so the transitions from or to them are unreliable.", "The remaining notes are on the crystal's structure and ground state.", "At its size, the gap in r²SCAN is typically 20 to 40% too narrow, by our tests, and can be under half the real one."]}, "run_times": {"this_property": ["HSE06 single point with band energies (16 atoms, 32 k-points, bands at 1 k-point, spin-polarised): 95 s on 16 vCPUs (Intel Xeon).", "r²SCAN single point with independent-particle optics (16 atoms, 150 k-points, 75-point k-mesh for the optics, 194 bands, k·p interpolation between the k-points, spin-polarised): 5.4 min on 4 vCPUs (Intel Xeon).", "r²SCAN single point with independent-particle optics (16 atoms, 150 k-points, 1 k-point for the optics, 46 empty bands, spin-polarised): 7.6 min on 4 vCPUs (Intel Xeon).", "Together these used 77 vCPU-minutes."]}}